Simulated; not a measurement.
{"formula": "Ti3Rh3Ga2", "space_group": "R3m", "property": "magnetic ground state among collinear orders", "method": {"name": "r²SCAN", "program": "dft", "known_error": "On metals with no moment on V to Ni or in an f shell in our tests, it told rightly whether a magnet has a net moment or is an antiferromagnet in 4 of 7, gave moments to 7 of 18 that have no magnetic order, and made weak magnets' moments several times too large. Its competing phases and elements may have used any of our builds. Put on one zero, their energies agreed within 0.13 meV per atom in nine of ten, but about one magnetic run in fifty ended in another state."}, "notes": ["The moments are spins alone, and a site's is that within a sphere whose radius is about 0.4 of its atom's shortest bond.", "A label such as Ti1 counts that element's sites, in the structure's order.", "r²SCAN can give a metal moments that are too large, or that the real one lacks, and can choose the wrong order."], "caution": "Some of these results are doubtful; see the notes after them.", "values": {"magnetic_order": "ferromagnetic", "kind_of_order_is_decided_in_this_method": false, "net_moment_μB_per_formula_unit": 2.94, "magnetisation_T": 0.3, "site_moments_μB": {"Ti1": 0.17, "Ti2": 1.33, "Ti3": 0.63, "Rh1": 0.04, "Rh2": 0.13, "Rh3": 0.05}, "spin_polarisation_at_fermi_level_percent": -33, "list_of_orders": [{"order": "parallel spins", "energy_meV_per_magnetic_atom": 0}, {"order": "spins opposed in none of the Ti2–Ti3 pairs at 2.68 Å and all at 6.65 Å", "energy_meV_per_magnetic_atom": 3.8}, {"order": "spins opposed in 1/3 of the Ti2–Ti3 pairs at 2.68 Å and 2/3 at 6.65 Å (0.2 to 1.3 μB on Ti)", "energy_meV_per_magnetic_atom": 44}, {"order": "spins opposed in 1/3 of the Ti2–Ti3 pairs at 2.68 Å and half at 6.65 Å (0.2 to 1.3 μB on Ti)", "energy_meV_per_magnetic_atom": 46}]}, "structure": {"cell": {"a": 4.332, "c": 21.368}, "sites": [["Ti", "3a", 0, 0, 0], ["Ti", "3a", 0, 0, 0.1264], ["Ti", "3a", 0, 0, 0.5046], ["Rh", "3a", 0, 0, 0.3762], ["Rh", "3a", 0, 0, 0.6276], ["Rh", "3a", 0, 0, 0.8777], ["Ga", "3a", 0, 0, 0.254], ["Ga", "3a", 0, 0, 0.7499]], "relaxed_in": "r²SCAN", "starting_structure": "a calculated one from the Alexandria database"}, "ground_state": {"method": "r²SCAN", "program": "dft", "energy_above_hull_meV_per_atom": 15}, "notes_on_the_results": {"notes": ["By their coarse meshes of k-points, the list's energies can be several meV off.", "The polarisation is averaged over about 0.1 eV, and is negative since it favours the minority spin.", "The magnetic order is undecided, since the lowest states are too close to rank with confidence. One of them has opposed spins and no net moment, and the values are for another.", "This is the lowest state found from nine collinear starts. The list's distances and energies, per magnetic atom, are from rougher runs with fewer k-points, on the structure relaxed from parallel spins. With the full k-points, and relaxed only where that promised a gain, the best other state lies 3.6 meV per magnetic atom higher. The list leaves out further states, from +51 up. The atoms that count as magnetic here are 1/3 of the Ti.", "The minority spin has a gap of 0.22 eV, with the Fermi level within 0.05 eV of its upper edge."]}}